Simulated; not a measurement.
{"formula": "K2Hg(NO3)2", "space_group": "C2/m", "property": "effective masses", "method": {"name": "r²SCAN without spin–orbit coupling or phonons, as the bare bands' conductivity masses, averaged over each edge's carriers at 300 K", "program": "The DFT code and BoltzTraP2 26.3.1", "known_error": "We have no test on bands as narrow as its holes', whose masses depend strongly on the functional, and whose real carriers often hop as small polarons, while in our tests the electrons' masses of 12 semiconductors were 8% off HSE06's."}, "notes": ["The layers lie in the ab plane.", "A carrier's mass is the harmonic mean over directions.", "The distance to the next band is the least at one k-point, among the states within 0.1 eV of the edge.", "Coordinates of k are in the reciprocal axes of the conventional cell.", "The remaining notes are on the crystal's structure and ground state.", "The gap in r²SCAN is typically 20 to 30% too narrow, by our tests."], "values": {"electron_mass_mₑ": 2.1, "electron_masses_by_direction_mₑ": {"at 7° from c": 1.6, "along b": 1.9, "at 7° from the normal to the bc plane": 3.4}, "electron_mass_within_layers_mₑ": 2.3, "electron_density_of_states_mass_mₑ": 2.0, "effective_density_of_conduction_states_at_300_K_per_cm3": 7.2e+19, "conduction_bottom_at": "zone-boundary point k = (1, 0, −0.5)", "distance_to_the_next_conduction_band_eV": 0.49, "hole_mass_mₑ": 3.2, "hole_masses_by_direction_mₑ": {"along b": 1.2, "at 6° from c": 12, "at 6° from the normal to the bc plane": 50}, "hole_mass_within_layers_mₑ": 2.3, "hole_density_of_states_mass_mₑ": 7.6, "effective_density_of_valence_states_at_300_K_per_cm3": 5.3e+20, "valence_top_at": "near k = (0.02, 0.52, −0.49)", "distance_to_the_next_valence_band_eV": 0.27}, "structure": {"cell": {"a": 10.108, "b": 5.266, "c": 8.66, "beta": 108.79}, "sites": [["K", "4i", 0.1775, 0, 0.6512], ["Hg", "2a", 0, 0, 0], ["N", "4i", 0.5006, 0, 0.3289], ["O", "4i", 0.3704, 0, 0.2698], ["O", "8j", 0.0664, 0.2934, 0.3583]], "relaxed_in": "r²SCAN", "starting_structure": "a calculated one from the Alexandria database"}, "ground_state": {"method": "r²SCAN", "program": "dft", "energy_above_hull_meV_per_atom": 62, "magnetic_order": "none"}, "run_times": {"this_property": ["r²SCAN single point with band energies, 2 runs (11 atoms, 64 k-points): 16 s (bands at 1 k-point) and 17 s (bands at 69 k-points) on 4 vCPUs (Intel Xeon).", "r²SCAN single point with band energies, 4 runs (11 atoms, 64 k-points): from 8 s (bands at 268 k-points) to 17 s (bands at 320 k-points) on 16 vCPUs (Intel Xeon), summing to 48 s.", "BoltzTraP2, band interpolation and Boltzmann transport (11 atoms, 5 bands, 586 irreducible k-points): 6 s on 4 vCPUs (AMD EPYC).", "Together these used 15 vCPU-minutes."]}}